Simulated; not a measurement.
{"formula": "PtIn6Ge2O9", "space_group": "Fm-3m", "property": "band gap under pressure", "method": {"name": "r²SCAN, from cells of slightly less and more volume with the shape and atoms relaxed, at 0 K", "program": "dft", "known_error": "In our tests of r²SCAN on nine mostly stiff crystals without moments, the gap's dE/d ln V was on average 1.0 eV from the measured one and its dE/dP 7 meV per GPa, though a soft crystal's error per GPa can be many times that."}, "notes": ["The slopes leave out spin–orbit coupling, which can change them.", "The remaining notes are on the crystal's structure and ground state.", "The gap of an oxide of Zn, Cd, In or tetravalent Sn in r²SCAN is often half the real one."], "values": {"gap_slope_with_pressure_meV_per_GPa": 46.0, "gap_slope_with_log_volume_eV": -6.44, "least_direct_gap_slope_with_log_volume_eV": -5.93, "hydrostatic_bulk_modulus_GPa": 140}, "structure": {"cell": {"a": 10.1}, "sites": [["Pt", "4a", 0, 0, 0], ["In", "24e", 0.2615, 0, 0], ["Ge", "8c", 0.25, 0.25, 0.25], ["O", "4b", 0.5, 0.5, 0.5], ["O", "32f", 0.3504, 0.3504, 0.3504]], "relaxed_in": "r²SCAN", "starting_structure": "a measured one from the Crystallography Open Database"}, "ground_state": {"method": "r²SCAN", "program": "dft", "energy_above_hull_meV_per_atom": 0, "band_gap_eV": 2.02, "band_gap_with_spin_orbit_eV": 1.93, "magnetic_order": "none"}, "notes_on_the_results": {"notes": ["With 2% less and more volume (steps of 0.02 in ln V), and the shape and atoms relaxed, the pressure changes by +2.94 and −2.66 GPa, which is a bulk modulus of 140 GPa.", "The r²SCAN gap changes by +130 meV when squeezed and by −127 meV when stretched, so dE/d ln V is −6.44 eV and dE/dP is 46.0 meV per GPa.", "The least direct gap changes by +119 meV when squeezed and by −118 meV when stretched, so its dE/d ln V is −5.93 eV and its dE/dP is 42.3 meV per GPa."]}, "run_times": {"this_property": ["r²SCAN relaxation in a fixed cell, 3 runs (18 atoms, 6×6×6 k-mesh): from 7 s (1 step) to 15 s (4 steps) on 16 vCPUs (AMD EPYC), summing to 33 s.", "r²SCAN single point with band energies, 3 runs (18 atoms, 4×4×4 k-mesh, bands at 10 k-points): 8 to 9 s each on 4 vCPUs (AMD EPYC), summing to 25 s.", "Together these used 10 vCPU-minutes."]}}